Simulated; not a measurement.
{"formula": "Sr6Ag5", "space_group": "Immm", "property": "electric field gradients and quadrupole couplings", "method": {"name": "r²SCAN", "program": "dft", "known_error": "In our tests on 74 crystals, 83 quadrupole couplings of various elements lay typically 10% from the measured ones, and within 25% four times in five, though small ones can be far off."}, "notes": ["The gradients are for atoms at rest. Vzz is the tensor's principal value of largest size. A coupling is the size of eQVzz/h, for the isotope's tabulated quadrupole moment Q (Stone, IAEA, INDC(NDS)-0833, 2021). A site's number counts its element's sites in the structure's order."], "caution": "Some of these results are doubtful; see the notes after them.", "values": {"sites": {"Sr1": {"Vzz_1e21_V_per_m2": -2.18, "asymmetry": 0.97, "isotope": "87Sr", "quadrupole_coupling_size_MHz": 16.0, "highest_NQR_line_MHz": 2.46}, "Sr2": {"Vzz_1e21_V_per_m2": 2.45, "asymmetry": 0.13, "Vzz_axis": "towards a neighbouring Ag", "isotope": "87Sr", "quadrupole_coupling_size_MHz": 18.1, "highest_NQR_line_MHz": 3.01}, "Ag1": {"Vzz_1e21_V_per_m2": 2.86, "asymmetry": 0.06}, "Ag2": {"Vzz_1e21_V_per_m2": null}, "Ag3": {"Vzz_1e21_V_per_m2": -1.56, "asymmetry": 0.11}}}, "structure": {"cell": {"a": 5.515, "b": 7.813, "c": 16.527}, "sites": [["Sr", "4g", 0, 0.2472, 0], ["Sr", "8l", 0, 0.2515, 0.3324], ["Ag", "2b", 0, 0.5, 0.5], ["Ag", "4i", 0, 0, 0.1668], ["Ag", "4j", 0.5, 0, 0.3331]], "relaxed_in": "r²SCAN", "starting_structure": "a calculated one from the Alexandria database"}, "ground_state": {"method": "r²SCAN", "program": "dft", "energy_above_hull_meV_per_atom": 69, "magnetic_order": "none"}, "notes_on_the_results": {"notes": ["In 10²¹ V/m², Vzz comes out as −0.23 (asymmetry 0.37) at Ag2. That isn't given as a value, since it changes much with the k-points.", "At Ag1 and Ag3, a coarser mesh of k-points may change the gradient by up to a quarter, or by 0.04 × 10²¹ V/m² where it is small.", "Where the asymmetry is near 1, Vzz's sign and axis say little."]}, "run_times": {"this_property": ["r²SCAN single point with electric field gradients (11 atoms, 540 k-points): 33 s on 16 vCPUs (Intel Xeon).", "r²SCAN single point with electric field gradients (11 atoms, 243 k-points): 40 s on 4 vCPUs (Intel Xeon).", "Together these used 11 vCPU-minutes."]}}